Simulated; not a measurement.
{"defect": "interstitial O", "place": "0.8 Å into the Si from interface 1, the upper (001) face of Si under SiO₂", "stack": "HfO₂/SiO₂ on Si(001)", "series": ["interstitial O in a stack of HfO₂/SiO₂ on Si(001), by its depth at interface 1, the upper (001) face of Si under SiO₂"], "model": "The clean cell has 289 atoms and is 10.9 × 10.9 Å in the plane. It repeats 16 Å of Si, 6 Å of amorphous SiO₂, 10 Å of amorphous HfO₂ and 6 Å of amorphous SiO₂, with no vacuum. The cell is a periodic stack of 16 Å of Si(001), at its own r²SCAN lattice in the plane, and 10 Å of amorphous HfO₂, of about 9.5 g/cm³, with 6 Å of amorphous SiO₂ between them on each side. The channel's two faces have 24 Si–O and 4 Si–H bonds, and 2 Si–Si between their own atoms. The film has just enough oxygen to close every shell. The learned potentials NEP89 and PET-MAD melted the film and cooled it over about 160 ps, with restraints that kept the faces' chosen bonds, the layers and a small dipole, and kept it from crystallising. It was chosen from several such quenches for a clean gap and a weak field in the channel, in r²SCAN. r²SCAN made and undid 24 defects in it, to let it settle, and relaxed its atoms and its period. A real interface has many local structures, and this is only one model.", "method": "Plane-wave PAW DFT in our DFT code, with waves that fade out about a cutoff of 510 eV and end at 561, the one k-point (¼, ¼, ¼) and 0.01 eV of Gaussian smearing. The meta-GGA r²SCAN and the screened hybrid HSE06 each relaxed all the atoms, at a fixed lattice. The learned potential PET-MAD, which knows no charge, relaxed 76 starts near this site and proposed 21 forms. Rough neutral single points, and then the relaxed states' orbitals, suggested which charges could be stable with the Fermi level between about -1.6 and 2.7 eV on HSE06's scale below. No charge past ±4 was tried, nor past ±2 in a cell that differs from the clean one only by an O atom or an added H. r²SCAN relaxed the likeliest forms, and some that were built by rule, with the charge +1, 0, −1 or −2. In each charge that it held, it also relaxed any new form among the lowest two that another learned potential found from those forms and 32 or more distortions. That search had two rounds, whose starts and forms are counted together, repeats included. The second had more and other distortions, and handed up to twice as many forms to r²SCAN. HSE06 relaxed the lowest of them and further starts, with the charge +1 or 0. Each charge's lowest state was then solved again, in every functional, with a free spin and a search for lower electronic states. A charge counts only if it stays at the defect. Its periodic images are removed by this study's own solution of Komsa and Pasquarello's model, with a Gaussian charge and a fitted dipole between layers of calculated permittivity, lined up at the far atoms. As a check, HSE06 relaxed each state again in a cell of twice the area, without that search. A layer's band edges are calculated apart, in the same functional on a k-mesh, and lined up by the potential at its inner atoms. They are the bulk material's, and lack a thin layer's confinement, though a monolayer's are those of the lone sheet. A crystal's have r²SCAN's shift from spin–orbit coupling, which nothing else has, and a glass's lie in the tails of its bands. No energy has vibrations or temperature.", "known_errors": "Against 10 measured levels of dangling bonds at Si and SiC under SiO₂, HSE06 was 0.58 eV off on average (28% of the gap). That failed our check, as it did no better between like cases than predicting no change. On Si its +1/0 levels were on average 0.31 eV too low (28%), and its 0/−1 levels 0.13 eV too high (12%). On SiC those of a C adatom over a second-layer C, which may not be the measured centre, were 2.01 eV too high (62%). Against 46 measured levels of main-group defects in bulk crystals, placed in the middle of such stacks' channels, HSE06 gave a value for 43, and was 0.13 eV off on average (7% of the gap). That missed our marks, but beat predicting no change between like cases. Against 24 measured levels of transition metals placed likewise, HSE06 was 0.18 eV off on average (13% of the gap). That passed our check. Against 9 measured levels in insulators, which are less surely assigned, HSE06 gave a value for 7, and was 0.54 eV off on average (8% of the insulator's calculated gap), mostly too low. That missed our marks, but beat predicting no change between like cases. Against 36 measured valence offsets at insulators, HSE06 was 0.73 eV off on average (36% of their size), mostly too low. That missed our marks, but beat predicting no change between like cases. HSE06's isotropic hyperfine couplings were a median of 22% from 9 measured ones. That missed our marks, but beat predicting no change between like cases. This stack's HSE06 barrier for holes from Si into amorphous SiO₂, as a mean over its interfaces, is 0.61 eV (14%) under the median of 4 laboratories' measurements. This stack's HSE06 barrier for holes from amorphous HfO₂ into amorphous SiO₂, as a mean over its interfaces, is 0.54 eV (53%) under the median of 2 laboratories' measurements. This stack's HSE06 barrier for electrons from the valence edge of Si into amorphous SiO₂, as a mean over its interfaces, is 0.63 eV (15%) under the median of 2 laboratories' measurements. A 4×4 k-mesh moved r²SCAN's formation energies of seven defects by up to 0.03 eV (about 1%) in a stack on Si that is 12 Å wide, and a Si vacancy's by 0.18 eV (about 5%) in one of 11 Å. The search for forms had one round unless the method says two, and it can miss a lower one, above all in a glass. After one round, a harder search put some charge over 0.1 eV lower in r²SCAN in 18 of 70 random defects, by 0.55 eV on average (19% of those formation energies) and up to 1.3. After two, a third round did so in 8 of 50 others, by 0.47 eV on average (23% of those formation energies) and up to 1.0. A state with fewer than two unpaired electrons had our DFT code's light search for lower electronic states, and its standard one lowered none of 180 such states. In 139 defects, VASP's r²SCAN levels on the same structures differed by 0.02 eV on average (0.8% of the first layer's HSE06 gap).", "notes": ["A cell of twice the area moves HSE06's energy of charge 0 by +0.15 eV, so the values aren't converged to better than that.", "None of the other charges that were tried gave HSE06 a deep level in that range. This cell can't show a shallow level."], "conventions": "Edges, levels and orbitals count from each functional's own valence edge of Si, where that layer comes nearest to the defect. A formation energy has the Fermi level there, and exchanges atoms with O₂ molecules. Atoms keep their numbers in the clean stack. The near atoms' places count from the defect's centre, with z across the layers. Each is at its periodic image nearest that, so a bond may cross the cell's edge. An IAO charge is an atom's charge in our DFT code's intrinsic atomic orbitals.", "band_edges_eV": {"HSE06": {"Si": {"valence": 0.0, "conduction": 1.13}, "amorphous SiO₂": {"valence": -3.96, "conduction": 3.52}, "amorphous HfO₂": {"valence": -3.2, "conduction": 2.36}}, "HISS": {"Si": {"valence": 0.0, "conduction": 1.41}, "amorphous SiO₂": {"valence": -4.45, "conduction": 4.1}, "amorphous HfO₂": {"valence": -3.63, "conduction": 2.73}}, "TASK": {"Si": {"valence": 0.0, "conduction": 1.0}, "amorphous SiO₂": {"valence": -3.73, "conduction": 4.77}, "amorphous HfO₂": {"valence": -2.93, "conduction": 2.39}}, "r²SCAN": {"Si": {"valence": 0.0, "conduction": 0.76}, "amorphous SiO₂": {"valence": -3.36, "conduction": 3.0}, "amorphous HfO₂": {"valence": -2.68, "conduction": 1.77}}, "G₀W₀ from HSE06, in the bulk crystal, on HSE06's scale, with no like correction to the defect's levels": {"known_error": "G₀W₀'s edges aren't shown to be better than the hybrids'. It has no vertex terms or vibrations, its gap of Si is 1.41 eV, or 26% over the 1.12 measured at room temperature, and a start from r²SCAN made seven crystals' gaps 6 to 15% narrower.", "Si": {"valence": -0.55, "conduction": 0.86}}}, "lowest held charges as the Fermi level rises through the gap of Si": {"HSE06": ["0"], "HISS": ["0"], "TASK": ["0"], "r²SCAN": ["0"]}, "charge_states": [{"charge": "0", "formation_energy_eV": {"HSE06": -4.08, "HISS": -4.39, "r²SCAN": -4.25}, "in_HSE06": {"net_spin_moment_mu_B": 0, "atoms": [{"atom": "O290", "bonds_angstrom": {"Si95": 1.612, "Si85": 1.645}, "bond_angles_degrees": [137.4], "iao_charge": -0.91}, {"atom": "Si85", "bonds_angstrom": {"O290": 1.645, "Si77": 2.332, "Si94": 2.343, "Si80": 2.366}, "bond_angles_degrees": [99.8, 103.0, 105.9, 111.0, 117.4, 120.5], "iao_charge": 0.48, "iao_charge_in_the_clean_stack": -0.18}, {"atom": "Si95", "bonds_angstrom": {"O290": 1.612, "O106": 1.615, "O99": 1.62, "Si84": 2.305}, "bond_angles_degrees": [106.8, 107.7, 107.7, 108.6, 112.0, 114.0], "iao_charge": 1.46, "iao_charge_in_the_clean_stack": 1.08}], "new_bonds_angstrom": {"Si85–O290": 1.65, "Si95–O290": 1.61}, "broken_bonds_angstrom": {"Si85–Si95": 3.04}, "largest_move_of_a_host_atom_angstrom": {"within 5 Å": 0.45, "beyond": 0.17}, "included_correction_for_periodic_images_eV": 0.0, "near_atoms_angstrom": {"O290": [0.0, 0.0, 0.0], "Si95": [-0.38, 1.44, 0.61], "Si85": [1.1, -0.62, -1.06], "O99": [1.0, 2.25, 0.85], "O106": [-1.05, 1.23, 2.06], "O220": [0.4, -0.83, 2.92], "Si77": [-0.31, -1.91, -2.39], "Si84": [-1.82, 2.47, -0.86], "Si94": [2.75, -1.63, 0.26], "Si160": [-0.77, 0.22, 3.29], "Si80": [2.33, 0.92, -2.37], "O105": [2.09, -2.29, 1.6], "O101": [-2.98, -1.17, 1.5], "Si82": [-1.72, -3.21, -1.01], "Si90": [-3.36, -1.99, 0.15], "Si76": [-3.03, 0.97, -2.3], "Si251": [1.76, -1.71, 3.07]}}, "change of HSE06's formation energy in a cell of twice the area, eV": 0.15, "higher_forms_without_the_electronic_search": {"r²SCAN": [{"eV_higher": 0.2, "net_spin_moment_mu_B": 0, "new_bonds_angstrom": {"Si84–O290": 1.65, "Si92–O290": 1.63}, "broken_bonds_angstrom": {"Si84–Si92": 3.01}}, {"eV_higher": 0.3, "net_spin_moment_mu_B": 0, "new_bonds_angstrom": {"Si85–O290": 1.63, "Si94–O290": 1.61}, "broken_bonds_angstrom": {"Si85–Si94": 3.12}}, {"eV_higher": 0.48, "net_spin_moment_mu_B": 0, "new_bonds_angstrom": {"Si84–O290": 1.64, "Si95–O290": 1.61}, "broken_bonds_angstrom": {"Si84–Si95": 3.02}}, {"eV_higher": 1.93, "net_spin_moment_mu_B": 0, "new_bonds_angstrom": {"Si84–O290": 1.67, "Si85–O290": 1.65, "Si92–Si95": 2.39}, "broken_bonds_angstrom": {"Si84–Si92": 3.64, "Si85–Si95": 4.36}}]}}], "to_add_to_HSE06's_formation_energies_eV": {"with O from amorphous SiO₂ that is in equilibrium with the element Si": 4.29, "with O from amorphous HfO₂ that is in equilibrium with the element Hf": 5.2}, "charges_tried_and_not_held": {"HSE06": {"+1": "a hole lay in the stack's own filled states, wholly or in part"}, "r²SCAN": {"+1": "a hole lay in the stack's own filled states, wholly or in part", "−1": "an electron lay in the stack's own empty states, wholly or in part", "−2": "an electron lay in the stack's own empty states, wholly or in part"}}, "agreement_of_the_functionals": {"formation_energies_of_one_sign": "1 of 1"}, "run_times": ["r²SCAN relaxation in our DFT code, 5 runs (289 to 290 atoms): 156 to 534 s each on 16 vCPUs (AMD EPYC, Intel Xeon).", "search of the defect's forms with the learned potential PET-MAD, 2 runs (290 atoms): 364 to 531 s each on 16 vCPUs (Intel Xeon).", "r²SCAN single point with a search for lower states in our DFT code, 2 runs (289 to 290 atoms): 184 to 284 s each on 32 vCPUs (AMD EPYC, Intel Xeon).", "r²SCAN rough single points on the proposed forms in our DFT code, 4 runs (290 atoms): 105 to 326 s each on 16 vCPUs (AMD EPYC, Intel Xeon).", "relaxations with a learned potential, and not DFT, 2 runs (290 atoms): 7 to 11 s each on one shared H100.", "r²SCAN relaxation in our DFT code, 6 runs (289 to 290 atoms): 15 to 46 s each on one H100.", "HSE06 relaxation in our DFT code (289 atoms): 481 s on 32 vCPUs (AMD EPYC).", "HSE06 single point with a search for lower states in our DFT code, 2 runs (289 to 290 atoms): 74 to 80 s each on one H100.", "HSE06 relaxation in our DFT code, 3 runs (290 to 579 atoms): 23 to 76 s each on one H100.", "HISS single point with a search for lower states in our DFT code (290 atoms): 93 s on one H100.", "HISS single point with a search for lower states in our DFT code (289 atoms): 100 s on one H200.", "TASK single point with a search for lower states in our DFT code (290 atoms): 20 s on one H100.", "TASK single point with a search for lower states in our DFT code (289 atoms): 215 s on 32 vCPUs (AMD EPYC).", "HSE06 relaxation in our DFT code (578 atoms): 81 s on one H200."]}